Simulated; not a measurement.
{"formula": "Si", "space_group": "Ia-3", "property": "relaxed structure and formation energy", "method": {"name": "r²SCAN", "program": "dft", "known_error": "On elements in our tests, it missed measured volumes by 1.5% on average. Its competing phases and elements may have used one too. Put on one zero, their energies agreed within 0.13 meV per atom in nine of ten, but about one magnetic run in fifty ended in another state."}, "notes": ["A learned potential took the relaxation's first steps, and DFT finished it. No distortion of lower symmetry was looked for, except any that an order of spins or orbitals brings, so the crystal may be unstable against one.", "The hull is built from a list of measured and predicted phases of these elements, in the same method. Most of those were relaxed by a learned potential and then loosely by DFT, which in a few left the potential's cell as it was.", "The formation energy is relative to diamond Si."], "caution": "Some of these results are doubtful; see the notes after them.", "values": {"formation_energy_eV_per_atom": 0.186, "energy_above_hull_meV_per_atom": 186, "cohesive_energy_eV_per_atom": 4.48, "band_gap_eV": 0.0, "states_at_fermi_level_per_eV_per_atom": 0.04, "unenhanced_sommerfeld_coefficient_mJ_per_K2_per_mol_of_atoms": 0.09, "density_g_per_cm3": 2.54, "volume_Å3_per_atom": 18.36, "magnetic_order": "none", "dimensions_of_bonding": 3, "is_polar": false, "nearest_neighbours_Å": {"Si–Si": 2.32}, "neighbours": {"Si": "4 Si (1 at 2.32 and 3 at 2.39 Å)"}}, "measured": ["Measured on Si (Fd-3m): Sommerfeld coefficient 0.02102 mJ/(K²·mol of atoms) (inhomogeneous doped ingot, impurity content unknown, before irradiation, low-temperature calorimetry).", "Measured: band gap 0.03 eV (far-infrared transmission).", "Measured on Si (phase not stated): cohesive energy 108 kcal/mol (heat of atomization at 298 K).", "Measured on Si (Fd-3m): cohesive energy 450 kJ/mol (heat of vaporisation).", "Measured on Si (Fd-3m): cohesive energy 4.63 eV per atom (experimental).", "Measured: density 2.559 g/cm³ (Si-III (gamma), cubic, metastable, after pressure release).", "Measured: volume 18.26 Å³/atom (diffraction)."], "structure": {"cell": {"a": 6.647}, "sites": [["Si", "16c", 0.1007, 0.1007, 0.1007]], "relaxed_in": "r²SCAN", "before_relaxation": {"source": "a calculated one from the Materials Project", "space_group": "Ia-3", "cell": {"a": 6.656}, "sites": [["Si", "16c", 0.1016, 0.1016, 0.1016]]}}, "notes_on_the_results": {"notes": ["The states at the Fermi level are averaged over about 0.1 eV. Its bands overlap so little that this average may be what gives it most of them, so they and the Sommerfeld coefficient are only rough.", "Another structure of this formula, a measured one (COD 4104917) in space group Fd-3m, lies 186 meV per atom below the crystal. That structure has a formation energy of 0.000 eV per atom and 20.2 Å³ per atom, and is listed with 2 atoms in its primitive cell. On its own mesh of k-points, that structure's gap is 0.8 eV in r²SCAN (a full calculation, which looks between those k-points, may find it up to 1 eV narrower, or closed).", "No moments survive from a start with parallel spins.", "It has no gap, as the valence and conduction bands overlap, by at least 0.08 eV.", "Its bands, in r²SCAN, touch or overlap only slightly, and that functional can close a real gap."]}, "run_times": {"relaxation_and_ground_state": ["r²SCAN single point, 2 runs (8 atoms): 6 s (4×4×4 k-mesh, spin-polarised) and 7 s (9×9×9 k-mesh) on 4 vCPUs (AMD EPYC).", "r²SCAN relaxation (8 atoms, 256 k-points, 4 steps): 8 s on 4 vCPUs (AMD EPYC).", "r²SCAN single point with band energies, 2 runs (8 atoms, 7×7×7 k-mesh): 7 s (bands at 12 k-points) and 9 s (bands at 90 k-points) on 4 vCPUs (AMD EPYC).", "r²SCAN single point with band energies (8 atoms, 7×7×7 k-mesh, bands at 281 k-points): 7 s on 16 vCPUs (AMD EPYC).", "Together these used 4.3 vCPU-minutes."]}}